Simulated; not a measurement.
{"formula": "InGaS3", "space_group": "Cmc2_1", "property": "point defect", "of": {"defect": "N on S's site", "site": ["S", "4a", 0, 0.2797, 0.2402]}, "method": {"name": "HSE06 supercell at one k-point, with the atoms held where r²SCAN+rVV10 left them after a search in PBEsol, and corrected for its size", "program": "VASP 6.6.1, with our DFT code for the band gap and the permittivities, and pydefect 0.10.1 for the correction", "known_error": "Only two deep acceptors' levels were checked, which were 0.06 and 0.13 eV deeper than measured; it binds localised holes less deeply than our study in r²SCAN, by up to 2 eV in the widest gaps."}, "notes": ["Charges from +3 to −1 were calculated, in a supercell of 50 atoms whose images lie 9.7 Å apart. There, at one mean-value k-point, away from Γ, VASP relaxed 21 defect structures with PBEsol, and then, with r²SCAN+rVV10, the best at each charge that the defect held. A relaxation stops, often at its first step in the second functional, once it is predicted to gain under 4 meV more in the first or 8 meV in the second, and that gain is counted. One that runs out of steps may have up to 50 meV left. The size correction (after Kumagai and Oba) uses a static permittivity of 6.7 to 12.6 by axis. Of three sites it is on the one that is lowest at a charge of −1, by 0.33 and 0.67 eV in PBEsol. Its other charges were started only there, and on another site its levels may differ.", "The remaining notes are on the crystal's structure and ground state.", "The gap in r²SCAN+rVV10 is typically 20 to 30% too narrow, by our tests."], "caution": "Some of these results are doubtful; see the notes after them.", "structure": {"cell": {"a": 3.763, "b": 19.235, "c": 6.157}, "sites": [["In", "4a", 0, 0.1667, 0], ["Ga", "4a", 0, 0.3856, 0.0555], ["S", "4a", 0, 0.0646, 0.7064], ["S", "4a", 0, 0.2797, 0.2402], ["S", "4a", 0, 0.3969, 0.6948]], "relaxed_in": "r²SCAN+rVV10", "starting_structure": "a calculated one from the Materials Project"}, "values": {"host_band_gap_eV": 2.77, "stable_charges": null, "transition_levels": [{"charges": "+2/-1", "above_valence_band_eV": null, "below_conduction_band_eV": null}]}, "ground_state": {"method": "r²SCAN+rVV10", "program": "our DFT code", "energy_above_hull_meV_per_atom": 0, "magnetic_order": "none"}, "notes_on_the_results": {"notes": ["VASP then ran HSE06 on four of the defect's structures and on the perfect cell, with the atoms held. Those are the states that were stable in r²SCAN or might become so, and the hybrid hasn't tested any other charge. The valence-band top is the perfect cell's highest level, moved by r²SCAN's step from its k-point to the true top, and the gap of 2.8 eV is HSE06's by our DFT code.", "The study in r²SCAN has these doubts. The closed shell at a charge of +1 came out unstable beside a stable open one, from whose structure it wasn't started. So a lower form or spin of it may have been missed, and its energy and levels aren't settled. The hybrid ran only on its structures, so a level beside a charge of +1 isn't settled here either.", "As the Fermi level rises through the gap, the defect's charge seems to go from +2 to −1. (+2/−1) isn't settled, and came out 0.71 eV above the valence-band top and 2.06 eV below the conduction-band bottom. It takes more than one electron at once (negative U), and there the charge +1 lies 0.36 eV higher and 0 lies 0.18 eV higher.", "Counting from the valence-band top, the study from r²SCAN+rVV10's energies, in the same gap, has (+2/0) unsettled at 0.46 eV; (0/−1) at 0.81 eV. That study's energy at a charge of 0 isn't plain r²SCAN's, whose self-interaction tends to spread a carrier. The trapped hole's energy is taken from its orbital, as calculated in the same structure without that carrier. Not all of that study's levels are settled.", "At a charge of −1, it has 1 Ga at 1.96 Å and 3 In at 2.15 to 2.27 Å, where S had 1 Ga at 2.33 Å and 3 In at 2.63 to 2.68 Å, and lies 0.3 Å off the site, and one In atom has moved 0.8 Å towards the defect's site. At a charge of +2, with one unpaired electron and 84% of the atoms' spin on one N and one S, it has 1 S at 1.64 Å, 1 Ga at 1.89 Å and 1 In at 2.22 Å, where S had 1 Ga at 2.33 Å and 3 In at 2.63 to 2.68 Å (of which 2 In are now 3.87 to 4.95 Å away), and lies 2.4 Å off the site.", "With self-interaction taken out, the study in r²SCAN traps a hole 0.81 eV from the valence-band top, at a charge of 0. Methods can differ by half an eV or more on such a carrier, even on one structure.", "At a charge of +2 it has moved so far that it is really an interstitial beside a vacancy. Only the nearest neighbours are listed, so longer bonds may be left out.", "HSE06 often makes so wide a gap too narrow, by a few tenths of an eV or, in the widest, by over 2 eV, so levels may lie further from one edge or both than is given, and one just inside the true gap may be missed."]}, "run_times": {"this_property": ["Our DFT code, r²SCAN single point, 2 runs (10 atoms): 9 s (40 k-points) and 22 s (200 k-points) on 4 vCPUs (AMD EPYC).", "Our DFT code, r²SCAN single point with band energies, 3 runs (10 atoms): from 12 s (40 k-points, bands at 14 k-points) to 25 s (40 k-points, bands at 63 k-points) on 4 vCPUs (AMD EPYC), summing to 50 s.", "Our DFT code, HSE06 single point with band energies (10 atoms, 48 k-points, bands at 4 k-points): 66 s on 16 vCPUs (AMD EPYC).", "Our DFT code, r²SCAN DFPT Γ-point phonons, permittivity and Born charges with their ground state (10 atoms, 60 k-points, further k-points of its own for the field's response): 38 s on 16 vCPUs (AMD EPYC).", "pydefect, finite-size charge corrections, 32 runs: 2 to 4 s each on 4 vCPUs (AMD EPYC), summing to 74 s.", "Its runs, timed or not, include those on the perfect crystal, and the semilocal search for the defect's structures."]}}